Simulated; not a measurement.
{"formula": "Ni3RuB2", "space_group": "C2/m", "property": "Bader charges", "method": {"name": "r²SCAN, with Bader's analysis of the density", "program": "our DFT code", "known_error": "In our tests on over 100 crystals, our DFT code's and VASP's mean charges of an element differed by 0.01 e in the median, and by about 0.3 e at most, in perchlorates, where our DFT code's match a calculation with all the electrons."}, "notes": ["Sites are numbered by element in the order of the structure's list, and are given only where an element's atoms differ by 0.05 e or more.", "A Bader charge is not an oxidation state: in a salt it's usually smaller, and in an alloy it also counts how the atoms share the space.", "Our own script averages the atoms' charges, and gives any maximum of the density on a bond between two like atoms of a non-metal or metalloid to those atoms.", "Electrons between the atoms, as in an electride, count as an atom's unless the density has a maximum there."], "structure": {"cell": {"a": 13.508, "b": 2.841, "c": 6.192, "beta": 109.44}, "sites": [["Ni", "4i", 0.0195, 0, 0.3117], ["Ni", "4i", 0.3242, 0, 0.5571], ["Ni", "4i", 0.407, 0, 0.9717], ["Ru", "4i", 0.1934, 0, 0.8096], ["B", "4i", 0.1856, 0, 0.2206], ["B", "4i", 0.4312, 0, 0.396]], "relaxed_in": "r²SCAN", "starting_structure": "a calculated one from the Alexandria database"}, "values": {"mean_charges_e": {"Ni": 0.08, "Ru": 0.1, "B": -0.16}, "charges_of_unlike_sites_e": {"Ni1": 0.15, "Ni2": 0.04, "Ni3": 0.04}, "mean_basin_volumes_Å3": {"Ni": 9.8, "Ru": 13.0, "B": 6.8}}, "ground_state": {"method": "r²SCAN", "program": "our DFT code", "energy_above_hull_meV_per_atom": 80, "magnetic_order": "none"}, "run_times": {"this_property": ["Our DFT code, r²SCAN single point with Bader charges (12 atoms, 864 k-points): 42 s on 16 vCPUs (Intel Xeon)."]}}